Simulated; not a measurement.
{"formula": "Ba2Fe2P2N", "space_group": "C2/m", "property": "Bader charges", "method": {"name": "r²SCAN, with Bader's analysis of the density", "program": "our DFT code", "known_error": "In our tests on over 100 crystals, our DFT code's and VASP's mean charges of an element differed by 0.01 e in the median, and by about 0.3 e at most, in perchlorates, where our DFT code's match a calculation with all the electrons."}, "notes": ["A Bader charge is not an oxidation state: in a salt it's usually smaller, and in an alloy it also counts how the atoms share the space.", "Our own script averages the atoms' charges, and gives any maximum of the density on a bond between two like atoms of a non-metal or metalloid to those atoms.", "The remaining notes are on the crystal's structure and ground state.", "r²SCAN's large moments can open a gap in a chalcogenide or pnictide of Fe, Co or Ni that is really a metal, as FeSe is, though a real gap may also be over twice as wide.", "r²SCAN can choose the wrong magnetic order, or give one to a crystal that really has none."], "caution": "The crystal's structure or ground state is in some doubt; see the notes after the results.", "structure": {"cell": {"a": 11.454, "b": 3.992, "c": 7.459, "beta": 122.07}, "sites": [["Ba", "4i", 0.447, 0, 0.6922], ["Fe", "4i", 0.1799, 0, 0.0649], ["P", "4i", 0.2002, 0, 0.7648], ["N", "2a", 0, 0, 0]], "relaxed_in": "r²SCAN", "starting_structure": "a calculated one from the Alexandria database"}, "values": {"mean_charges_e": {"Ba": 1.33, "Fe": 0.77, "P": -1.35, "N": -1.51}, "mean_basin_volumes_Å3": {"Ba": 25.5, "Fe": 12.4, "P": 27.1, "N": 14.6}}, "ground_state": {"method": "r²SCAN", "program": "our DFT code", "energy_above_hull_meV_per_atom": 0, "magnetic_order": "antiferromagnetic"}, "notes_on_the_results": {"notes": ["The remaining notes are on the crystal's structure and ground state.", "In its magnetic order, a distortion shifts atoms by up to 0.03 Å, which is averaged out in the structure that is given."]}, "run_times": {"this_property": ["Our DFT code, r²SCAN single point with Bader charges (28 atoms, 72 k-points, spin-polarised): 48 s on 16 vCPUs (AMD EPYC)."]}}